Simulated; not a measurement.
{"formula": "Y6AuSe5", "space_group": "C2/m", "property": "Mössbauer parameters", "of": {"nucleus": "197Au"}, "method": {"name": "r²SCAN", "program": "dft", "known_error": "Those of linear gold(I) were 11 to 38% too small, and those of square-planar gold(III) up to 1.9 mm/s off, most of all where the measured one is near zero."}, "notes": ["Spin–orbit coupling is left out, which can move the gradients at and beside Au. In our tests it moved some heavy elements' by next to nothing, and Bi's in Bi₂Se₃ by over half.", "The line was fitted to shifts from −1.47 to +2.45 mm/s, so one outside that range may be further off."], "structure": {"cell": {"a": 7.132, "b": 12.313, "c": 7.106, "beta": 109.36}, "sites": [["Y", "4i", 0.2434, 0, 0.7545], ["Y", "8j", 0.2435, 0.1627, 0.2431], ["Au", "2a", 0, 0, 0], ["Se", "2d", 0, 0.5, 0.5], ["Se", "4g", 0, 0.3344, 0], ["Se", "4h", 0, 0.1719, 0.5]], "relaxed_in": "r²SCAN", "starting_structure": "a calculated one from the Alexandria database"}, "values": {"sites": {"Au": {"isomer_shift_mm_per_s": null, "quadrupole_splitting_mm_per_s": 0.43, "Vzz_1e21_V_per_m2": 3.93, "asymmetry": 0.46, "Vzz_axis": "along b"}}}, "ground_state": {"method": "r²SCAN", "program": "dft", "energy_above_hull_meV_per_atom": 0, "magnetic_order": "none"}, "notes_on_the_results": {"notes": ["The parameters are for atoms at rest. Velocities are for the γ ray of 77.3 keV. The splitting has the sign of eQVzz, for the ground level's tabulated quadrupole moment Q of +547 mb (Stone, IAEA, INDC(NDS)-0833, 2021).", "At Au the isomer shift comes out as +8.12 mm/s.", "At Au, a coarser mesh of k-points changes the quadrupole splitting by 0.04 mm/s.", "By Löwdin's projections in the DFT code, Au's d orbitals hold 9.47 electrons, and dxy + dx²−y² − (dxz + dyz)/2 − dz² is 0.00, with z along the axis of Vzz. These counts move charge from anions to cations, so they compare only between sites with like neighbours, and to about 0.03 electron. A positive imbalance makes Vzz more positive, but uneven p orbitals, which aren't counted, often outweigh it.", "The isomer shift is against a source in Pt, from the density at the nucleus by a straight line that is fitted to the measured shifts of 12 sites. It misses those by nearly a fifth of their range, so the shift isn't given as a value."]}, "run_times": {"this_property": ["r²SCAN single point with electric field gradients (12 atoms, 9×9×9 k-mesh): 73 s on 16 vCPUs (Intel Xeon).", "r²SCAN single point with electric field gradients on a coarser k-mesh as a check (12 atoms, 288 k-points): 93 s on 4 vCPUs (Intel Xeon).", "r²SCAN single point (12 atoms, 288 k-points): 22 s on 16 vCPUs (AMD EPYC).", "Together these used 32 vCPU-minutes."]}}